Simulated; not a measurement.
{"formula": "Ag3MnF7", "space_group": "Cm", "property": "phonon spectrum", "method": {"name": "harmonic phonons by finite displacements in r²SCAN+U", "program": "The DFT code for the forces and phonopy 4.13 for the dynamical matrices, with our own scripts for the force constants, their interpolation and the sums", "known_error": "In our tests of r²SCAN on magnetic insulators, mostly with a U, the highest optical frequency at Γ, without any longitudinal shift, was typically 1% from the measured one and at worst 35% (17 crystals), and the entropy, which lacks the spins' part, up to 22% too low (4). Those tests had phonopy's usual interpolation, and not this one, which hasn't been tested against measurement. It's least sure for the softest sound waves, which it can make too stiff or too soft, and so for the displacements, above all in layers, chains or molecules."}, "notes": ["The force constants are from frozen waves at 6 distinct wavevectors, on a superlattice that is at least 11 Å across. The softest waves were calculated again with more k-points.", "The sums over the modes are given whether or not the crystal survives to each temperature, and leave out anharmonicity, thermal expansion and the spins' part.", "An instability between the calculated wavevectors could be missed, as could a weak one to a uniform strain.", "The Debye temperature is that of a Debye spectrum with the same mean frequency, and can lie far from the usual one, which rests on the sound waves.", "Wavevectors q are in the reciprocal axes of the conventional cell.", "The remaining notes are on the crystal's structure and ground state.", "In our tests on five chlorides and bromides, the gap in r²SCAN with a U was up to 1.5 eV too narrow. We have tested no fluoride, whose gap may be several eV too narrow.", "r²SCAN+U can choose the wrong magnetic order, or give one to a crystal that really has none."], "caution": "Some of these results are doubtful; see the notes after them.", "values": {"has_imaginary_modes": false, "highest_frequency_cm-1": 563, "optical_frequencies_at_gamma_cm-1": [51, 52, 59, 82, 92, 101, 105, 115, 125, 134, 140, 160, 174, 181, 191, 212, 226, 228, 252, 264, 266, 273, 291, 295, 338, 386, 411, 497, 530, 537], "frequencies_at_zone_boundary_cm-1": {"q = (1/2, 1/2, 1/2)": [30, 49, 55, 58, 65, 74, 81, 89, 99, 115, 117, 131, 138, 150, 156, 157, 189, 197, 202, 225, 242, 247, 259, 275, 289, 297, 307, 327, 372, 404, 492, 533, 555], "q = (0, 0, 1/2)": [31, 40, 42, 53, 63, 69, 73, 83, 90, 113, 124, 133, 136, 154, 156, 173, 175, 189, 193, 236, 236, 244, 254, 269, 291, 297, 300, 330, 336, 410, 487, 555, 563], "q = (1, 0, 1/2)": [33, 42, 58, 63, 69, 73, 85, 95, 101, 113, 118, 127, 136, 150, 152, 168, 208, 208, 211, 224, 231, 239, 255, 268, 277, 295, 297, 338, 366, 411, 498, 529, 540], "q = (1/2, 1/2, 0)": [36, 41, 55, 62, 72, 81, 87, 92, 92, 113, 118, 124, 134, 137, 162, 168, 187, 198, 198, 223, 241, 249, 264, 274, 289, 294, 311, 330, 353, 406, 495, 534, 560], "q = (1, 0, 0)": [38, 44, 49, 54, 67, 73, 80, 86, 93, 126, 128, 138, 153, 168, 170, 177, 186, 190, 202, 206, 231, 250, 252, 272, 275, 295, 304, 336, 348, 409, 480, 552, 560]}, "dispersion_cm-1": {"(ζ, 0, 0)": {"ζ = 0": [0, 0, 0, 51, 52, 59, 82, 92, 101, 105, 115, 125, 134, 140, 160, 174, 181, 191, 212, 226, 228, 252, 264, 266, 273, 291, 295, 338, 386, 411, 497, 530, 537], "ζ = 1/2*": [33, 37, 50, 58, 75, 80, 81, 89, 94, 111, 118, 129, 136, 146, 163, 170, 188, 193, 203, 222, 241, 251, 252, 272, 277, 299, 302, 333, 350, 413, 492, 546, 551], "ζ = 1": [38, 44, 49, 54, 67, 73, 80, 86, 93, 126, 128, 138, 153, 168, 170, 177, 186, 190, 202, 206, 231, 250, 252, 272, 275, 295, 304, 336, 348, 409, 480, 552, 560]}, "(0, ζ, 0)": {"ζ = 0": [0, 0, 0, 51, 52, 59, 82, 92, 101, 105, 115, 125, 134, 140, 160, 174, 181, 191, 212, 226, 228, 252, 264, 266, 273, 291, 295, 338, 386, 411, 497, 530, 537], "ζ = 1/2*": [32, 41, 42, 61, 71, 82, 83, 89, 92, 106, 114, 126, 147, 150, 153, 182, 190, 194, 202, 220, 230, 250, 261, 275, 285, 295, 304, 331, 372, 402, 487, 545, 548], "ζ = 1": [38, 44, 49, 54, 67, 73, 80, 86, 93, 126, 128, 138, 153, 168, 170, 177, 186, 190, 202, 206, 231, 250, 252, 272, 275, 295, 304, 336, 348, 409, 480, 552, 560]}, "(0, 0, ζ)": {"ζ = 0": [0, 0, 0, 51, 52, 59, 82, 92, 101, 105, 115, 125, 134, 140, 160, 174, 181, 191, 212, 226, 228, 252, 264, 266, 273, 291, 295, 338, 386, 411, 497, 530, 537], "ζ = 1/4*": [24, 25, 44, 45, 64, 68, 77, 82, 95, 108, 119, 128, 136, 145, 160, 176, 183, 185, 200, 232, 233, 248, 258, 268, 283, 295, 296, 337, 358, 410, 491, 547, 548], "ζ = 1/2": [31, 40, 42, 53, 63, 69, 73, 83, 90, 113, 124, 133, 136, 154, 156, 173, 175, 189, 193, 236, 236, 244, 254, 269, 291, 297, 300, 330, 336, 410, 487, 555, 563]}}, "density_of_states": {"bin_width_cm-1": 40, "percent_of_modes": [4, 15, 13, 12, 10, 8, 11, 8, 4, 2, 3, 0, 3, 6, 0]}, "mean_frequency_cm-1": 211, "mean_frequency_by_element_cm-1": {"Ag": 98, "Mn": 290, "F": 248}, "debye_temperature_of_the_mean_frequency_K": 404, "widest_gap_cm-1": 67, "branch_groups": [{"branches": 27, "range_cm-1": [0, 311], "kinetic_energy_percent": {"F": 60, "Ag": 33}}, {"branches": 2, "range_cm-1": [327, 386], "kinetic_energy_percent": {"F": 94}}, {"branches": 1, "range_cm-1": [402, 413], "kinetic_energy_percent": {"F": 87, "Ag": 12}}, {"branches": 1, "range_cm-1": [480, 499], "kinetic_energy_percent": {"F": 96}}, {"branches": 2, "range_cm-1": [529, 563], "kinetic_energy_percent": {"F": 59, "Mn": 41}}], "zero_point_energy_meV_per_atom": 39.2, "vibrational_free_energy_meV_per_atom": {"50 K": 38, "100 K": 34, "200 K": 16, "298 K": -13, "600 K": -141, "1000 K": -370}, "vibrational_entropy_J_per_K_mol_atoms": {"50 K": 4.5, "100 K": 11.7, "200 K": 23.5, "298 K": 32.0, "600 K": 48.4, "1000 K": 60.9}, "isochoric_heat_capacity_J_per_K_mol_atoms": {"50 K": 7.2, "100 K": 13.8, "200 K": 20.0, "298 K": 22.3, "600 K": 24.2, "1000 K": 24.7}, "isochoric_specific_heat_at_298_K_J_per_g_K": 0.48, "mean_on_site_force_constant_N_per_m": {"Ag": 90, "Mn": 374, "F": 87}, "rms_displacement_along_one_axis_at_298_K_Å": {"Ag": 0.138, "Mn": 0.107, "F": 0.15}, "rms_displacement_along_one_axis_at_0_K_Å": {"Ag": 0.047, "Mn": 0.044, "F": 0.072}, "rms_displacement_by_axis_at_298_K_Å": {"Ag": {"a": 0.125, "b": 0.136, "c": 0.155}, "Mn": {"a": 0.109, "b": 0.107, "c": 0.11}, "F": {"a": 0.145, "b": 0.147, "c": 0.163}}}, "structure": {"cell": {"a": 8.145, "b": 7.432, "c": 6.076, "beta": 124.07}, "sites": [["Ag", "2a", 0, 0, 0], ["Ag", "4b", 0.0146, 0.2606, 0.5366], ["Mn", "2a", 0.5088, 0, 0.0379], ["F", "2a", 0.3348, 0, 0.1922], ["F", "2a", 0.6451, 0, 0.8061], ["F", "2a", 0.9819, 0, 0.3815], ["F", "4b", 0.1594, 0.3186, 0.2767], ["F", "4b", 0.3575, 0.1841, 0.7971]], "relaxed_in": "r²SCAN+U (U = 1.7 eV on Mn)", "starting_structure": "a calculated one from the Alexandria database"}, "ground_state": {"method": "r²SCAN+U", "program": "dft", "energy_above_hull_meV_per_atom": 55, "magnetic_order": "antiferromagnetic"}, "notes_on_the_results": {"notes": ["For the interpolation, each force constant is shared among its pair's periodic images, with weights that fall as the seventh power of their distance, and the shares are then adjusted to meet Born and Huang's conditions of rotational invariance and zero stress. That leaves the modes at the superlattice's own wavevectors as they were calculated.", "With so small a gap the electrons are smeared by 0.15 eV, as a metal's are, which can put some of them across it.", "The band gap in r²SCAN+U is too small for Born charges, so the LO–TO splitting is left out near Γ, and the top of each band of modes may be too low. So may the highest frequency, and any gap between the bands may be too wide or not be real.", "The zone's boundary is listed only where a wave doubles the cell. The softest mode there has 75% of its kinetic energy on Ag and 20% on F. Ag moves furthest.", "The forces are those of its calculated antiferromagnetic order at 0 K.", "The dispersion's lines are in the reciprocal axes of the conventional cell, and run from Γ up to the wave that doubles the primitive cell. A point with * is interpolated, which is least sure for the lowest branches, and can make a real mode imaginary, or an imaginary one real. Without the LO–TO splitting, its longitudinal modes may be too low at ζ = 0, and any interpolated point is less sure.", "The remaining notes are on the crystal's structure and ground state.", "Another structure of this formula, one from Alexandria in space group Cm too but with its atoms arranged differently, lies 32 meV per atom below the crystal."]}, "run_times": {"this_property": ["r²SCAN+U single point, 215 runs (spin-polarised): from 33 s (22 atoms, 240 k-points) to 6.5 min (44 atoms, 288 k-points) on 16 vCPUs (AMD EPYC), summing to 10 h.", "phonopy, phonon spectrum and thermal properties from given force constants (11 atoms): 2 s on 4 vCPUs (AMD EPYC).", "phonopy, phonon spectrum and thermal properties from given force constants (11 atoms): 1 s on 1 vCPU (Intel Xeon).", "phonopy, phonon density of states from given force constants (11 atoms): 1 s on 1 vCPU (Intel Xeon).", "phonopy, phonon dispersion from given force constants (11 atoms): 1 s on 1 vCPU (Intel Xeon).", "Together these used 164 vCPU-hours."]}}